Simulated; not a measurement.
{"formula": "InAlS3", "space_group": "Cmc2_1", "property": "large polarons", "method": {"name": "r²SCAN+rVV10, by Fröhlich's model and Feynman's solution of it, from the band masses, the Born charges and the vibrations at Γ, with the response to a field in r²SCAN", "program": "dft", "known_error": "In our tests on six simple semiconductors and halides, the electrons' coupling lay within 20% of the value that follows from measurements in five (listed by Devreese, arXiv:cond-mat/0004497) and was half of it in CuCl (whose measured phonon we took from memory), and holes, edges of d or f bands and compounds of Pb, Bi or Po weren't tested."}, "notes": ["Spin–orbit coupling is left out. Where an edge is made of the levels of In, other than s levels, it can change that carrier's mass severalfold, and the other values change with the mass.", "Masses are in electron masses, at the polar phonons' energy from each band edge, and α is the Fröhlich coupling. The model leaves out short-range forces, which can trap a carrier whatever its α.", "Here k is in the reciprocal vectors of the cell that is given.", "The remaining notes are on the crystal's structure and ground state.", "The gap in r²SCAN+rVV10 is typically 20 to 30% too narrow, by our tests."], "structure": {"cell": {"a": 3.763, "b": 19.274, "c": 6.139}, "sites": [["In", "4a", 0, 0.1665, 0], ["Al", "4a", 0, 0.3857, 0.0603], ["S", "4a", 0, 0.065, 0.7016], ["S", "4a", 0, 0.2808, 0.2391], ["S", "4a", 0, 0.3949, 0.6996]], "relaxed_in": "r²SCAN+rVV10", "starting_structure": "a calculated one from the Alexandria database"}, "values": {"electron_frohlich_coupling": 0.909, "electron_polaron_binding_meV": 36, "electron_polaron_mass_m_e": 0.45, "hole_frohlich_coupling": null, "hole_polaron_binding_meV": null, "hole_polaron_mass_m_e": null, "mean_longitudinal_polar_phonon_meV": 39}, "ground_state": {"method": "r²SCAN+rVV10", "program": "dft", "energy_above_hull_meV_per_atom": 3, "magnetic_order": "none"}, "notes_on_the_results": {"notes": ["ε∞ is 5.45 and ε₀ is 9.74, and 1/ε∞ − 1/ε₀, as a mean over directions, is 0.0787. The longitudinal polar modes that screen most lie between 18 and 63 meV. One mean stands for them only roughly.", "Electrons, at Γ: the conductivity mass is 0.38, and α uses ⟨√m⟩² = 0.36. Summed over the polar modes, α is 0.91, and with a mean phonon of 39 meV the length √(ħ/2mω) is 16.4 Å. The polaron is bound by 35.9 meV, and its mass is 0.45.", "Holes, at a point near k = (0.14, 0.35, 0): the conductivity mass is 1.2, and α uses ⟨√m⟩² = 1.4. Summed over the polar modes, α is 1.83, and with a mean phonon of 39 meV the length √(ħ/2mω) is 8.2 Å. The polaron is bound by 73.4 meV, and its mass is 1.9. With the band's anisotropy, the coupling adds to the polaron's mass, to first order, as α = 2.63 would in a round band. By direction and band, the masses run from about 0.38 to 5.0 or more, so one mass stands for them only roughly. The band is no ellipsoid, and by a rough estimate its warping could change the polaron's mass by a tenth to a fifth. None of these numbers for the holes counts as a value, since in r²SCAN+rVV10 another valley at a point near k = (0.29, 1, 0), or a flat stretch of the band, lies within 0.05 eV of their edge, and the model leaves that out.", "Each band within 0.12 eV of an edge is calculated out to 0.4 Å⁻¹ from it, and interpolated smoothly between the calculated directions. The conductivity mass is from the carriers' mean squared speed in those bands, by Boltzmann's weights. Their kT is set to two fifths of the phonons' energy, so that a parabolic band's current would be carried at that energy.", "For the coupling and the range of masses, a band is taken as a parabola in each direction, which understates α and the polaron's mass where it flattens further out. Where it doesn't reach the phonons' energy, the parabola is fitted where it comes nearest to that, and is rough. In the coupling, a split-off band counts by its Boltzmann factor at 300 K, or is left out if it's over 0.04 eV away and flat in some direction. A polaron's mass is the conductivity mass times the factor that Feynman's whole solution gives for the ellipsoid that best fits its band."]}, "run_times": {"this_property": ["r²SCAN+rVV10 finite-difference Γ-point phonons with their ground state (10 atoms, 60 k-points): 45 s on 16 vCPUs (AMD EPYC).", "r²SCAN DFPT permittivity and Born charges with their ground state (10 atoms, 60 k-points, further k-points of its own for the field's response): 11 s on 16 vCPUs (AMD EPYC).", "r²SCAN+rVV10 single point with band energies, 6 runs (10 atoms, 40 k-points): from 8 s (bands at 1 k-point) to 16 s (bands at 56 k-points) on 4 vCPUs, summing to 61 s.", "r²SCAN+rVV10 single point with band energies (10 atoms, 40 k-points, bands at 197 k-points): 9 s on 16 vCPUs (AMD EPYC).", "Together these used 21 vCPU-minutes."]}}